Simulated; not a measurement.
{"property": "adsorption energy", "adsorbate": "WF6", "adsorbate_name": "tungsten hexafluoride", "adsorbate_formula": "F6W", "surface": "TiN(111), with a full layer of F in the places of the next N", "series": ["Adsorption of WF6 on TiN(111), changing how the surface is ended"], "definition": "The energy of the slab with one adsorbate, less those of the relaxed clean slab and the free adsorbate, so that a negative one means binding. It has no zero-point, thermal or spin–orbit term.", "method": "Plane-wave PAW DFT, with a dipole correction and Gaussian smearing of 0.2 eV, extrapolated to none. r²SCAN+rVV10 relaxed the slabs at a cutoff of 570 eV with a shifted 2×2 mesh, and their energies are single points with a shifted 3×3 mesh. rev-vdW-DF2 and vdW-DF2 each relaxed the lowest structure and its references again, with no search of its own (so a looser form may be lower in it) and with the slab scaled to its own lattice, at 510 eV (570 for vdW-DF2). The free adsorbate is in a box, at Γ with 0.01 eV of smearing. The DFT code's cutoffs are the middle of a smooth edge, and its single points have its search for lower electronic states. The slab's runs have no spin, and that with the adsorbate was tested for a magnetic state.", "slab": "The slab was cut from the bulk crystal, with 7 atomic layers, of which 4 are Ti. The lowest 3 are held at the bulk's places. A held layer of O covers its back. Its cell has 48 Ti, 36 N, 12 F and 12 O, and one adsorbate on one side, which is 1.08 per nm².", "search": "The learned potential PET-MAD with D3 and another learned potential proposed poses from 240 starts and 48 further moves. DFT took a few steps in 10 trials, and went on to relax 4. The search was for the whole molecule, and didn't look for its reactions, whose products may lie much lower. Starts were put in contact, so a barrier may lie between the gas and a structure here.", "known_errors": "This sort of face wasn't checked against measurements. On others r²SCAN+rVV10 mostly bound small adsorbates too strongly, with mean errors of 23% for atoms, radicals and CO on bare metals, 31% for other molecules there and 41% on bare conducting compounds. Against the RPA on its own structures, on Cu, Ru, Mo and TiN, r²SCAN+rVV10 bound molecules more strongly by 0.42 eV on average (44%, in 38 cases), and atoms and radicals by 0.45 eV (12%, in 17). rev-vdW-DF2 did so by 21% and 13%. In 70 random cases, two searches that were at least as thorough as this one differed by over 0.05 eV in five (by up to 1.2 eV, or about 50%), and in a sixth only one of them found a minimum with the molecule whole. So a lower structure is missed in a few per cent or more. In 25 cases, 1.3 to 2 times the area moved the energy by 0.02 eV on average (1%), and 0.19 at most. On ten metallic faces two more held layers moved CO's and O's energies by 0.06 eV on average (2%), and by 0.13 at most.", "notes": ["The full, ordered layer is an idealised ending."], "adsorption_energy_eV": {"r²SCAN+rVV10": -0.44, "rev-vdW-DF2": -0.31, "vdW-DF2": -0.42}, "agreement": "The 3 functionals agree on the sign. They span 0.13 eV, or 30% of r²SCAN+rVV10's value.", "in_r²SCAN+rVV10": {"geometry": {"about": "A bond here is a distance within 0.4 Å of the sum of two covalent radii, or 0.3 Å with H.", "binding": "No atom of it is within bonding distance of the surface, and it has no ordinary hydrogen bond.", "pair_that_comes_nearest_to_a_bond_ang": {"adsorbate W to surface F": 3.43}, "height_of_its_lowest_F_over_the_outermost_F_ang": 2.25, "its_most_changed_bonds_free_and_adsorbed_ang": {"W–F": [[1.838, 1.858], [1.838, 1.857], [1.838, 1.857], [1.838, 1.843]]}, "largest_move_in_the_slab_but_for_H_ang": {"F": 0.03}, "shortest_distance_to_its_periodic_images_ang": 7.61}, "parts_of_the_energy_eV": {"straining_the_slab": 0.02, "straining_the_adsorbate": 0.02, "joining_the_two_in_those_shapes": -0.48}, "rVV10's_term_within_the_whole_eV": -0.25, "bader_charges_e": {"net_on_the_adsorbate's_atoms": -0.21}, "dipole_of_the_free_adsorbate_debye": 0.0, "work_function_clean_and_covered_eV": [4.33, 5.22], "structure": {"about": "In Å, from the slab's nearest atom, with z along the outward normal.", "cell_ang": [[10.347, 0.0, 0.0], [-5.174, 8.961, 0.0], [0.0, 0.0, 30.0]], "adsorbate": ["W 0.01 0.03 3.43", "F 1.53 0.05 4.47", "F -1.50 0.01 2.36", "F 0.75 1.33 2.34", "F -0.75 1.35 4.47", "F 0.77 -1.28 2.36", "F -0.74 -1.28 4.50"], "nearest_atoms_of_the_slab": ["F 0.00 0.00 0.00", "F 2.61 -1.48 0.14", "F -2.58 1.52 0.14", "F -0.03 3.00 0.09", "F 2.62 1.48 0.09", "F -2.58 -1.52 0.09", "F -0.03 -2.99 0.09", "Ti 0.89 1.54 -1.14", "Ti -1.79 0.02 -1.14", "Ti 0.91 -1.54 -1.14"]}}, "as_the_other_functionals_relaxed_it": {"rev-vdW-DF2": {"lattice_longer_by_percent": 0.1, "distance_from_its_W_to_F_ang": 3.59}, "vdW-DF2": {"lattice_longer_by_percent": 2.5, "distance_from_its_W_to_F_ang": 3.55}}, "orbital_levels_from_the_vacuum_eV": {"about": "An empty level within 1.2 eV of the vacuum is left out.", "r²SCAN+rVV10": {"free_adsorbate": {"highest_filled": -11.17, "lowest_empty": -5.23}}}, "runs_below": "They are those on the slab with its adsorbate, and any that ran out of memory. The references' had like inputs, and are left out with their warnings. The first steps were stopped after six on purpose, which the DFT code can call a failure.", "run_times": ["relaxations with a learned potential, and not DFT (115 atoms): 37 s on one shared H100.", "search for poses with the learned potential PET-MAD-S 1.6.0 and D3 (115 atoms): 813 s on 16 vCPUs (Intel Xeon).", "r²SCAN+rVV10 first steps from several poses in the DFT code, 3 runs (115 atoms): 437 to 2,110 s each on 8 vCPUs (AMD EPYC, Intel Xeon).", "r²SCAN+rVV10 relaxation, 4 runs (115 atoms): 61 to 836 s each on 8 vCPUs (AMD EPYC, Intel Xeon).", "r²SCAN+rVV10 single point (115 atoms): 1,373 s on 16 vCPUs (AMD EPYC).", "r²SCAN+rVV10 single point (115 atoms): 599 s on 8 vCPUs (Intel Xeon).", "run in the DFT code that needed more memory: 920 s on 8 vCPUs (AMD EPYC).", "rev-vdW-DF2 relaxation (115 atoms): 397 s on 8 vCPUs (Intel Xeon).", "rev-vdW-DF2 single point (115 atoms): 220 s on 8 vCPUs (Intel Xeon).", "vdW-DF2 relaxation (115 atoms): 451 s on 8 vCPUs (Intel Xeon).", "vdW-DF2 single point (115 atoms): 366 s on 16 vCPUs (Intel Xeon)."]}